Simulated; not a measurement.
{"formula": "Mg5Pd2Zn", "space_group": "Pbam", "property": "optical response and colour of a metal", "method": {"name": "r²SCAN", "program": "dft", "known_error": "In our tests on 21 metals, its reflectance near 633 nm missed the measured one by 4 percentage points in the median, but by 19 to 28 in copper, TiN and AuAl₂, and in an earlier test by 38 in VN."}, "notes": ["The spectrum is that of independent particles, without local fields or spin–orbit coupling. The free electrons' damping isn't calculated, but taken as 0.1 eV. The transitions between bands are smeared by 0.1 eV, and their lifetimes, which would smooth peaks and dips, are left out.", "A reflectance is a flat surface's at normal incidence, and the colour is that of its mirror reflection in daylight. They and ε are means over polarisations. The film is free-standing and has that mean ε, and the sunlight is AM1.5G. The sphere is far smaller than the wavelength, and a value for a range is a mean over photon energy.", "The lowest plasmon is taken as the first energy at which ε₁ rises through zero with an ε₂ under 2, or under 5 if that zero is sharp. The strongest peak of energy loss can lie far higher. Over 8 eV ε₁ often grazes zero, so the plasmon can be many eV wide, and another zero could have counted. Its energy hasn't been tested against measurement."], "values": {"unscreened_plasma_energy_of_free_electrons_eV": 5.94, "least_unscreened_plasma_energy_over_polarisations_eV": 5.81, "polarisation_of_plasmon_and_onset": "none, as they are those of the mean ε", "lowest_plasmon_eV": 12.05, "interband_onset_eV": null, "reflectance_percent": {"450 nm": 69, "550 nm": 75, "633 nm": 77, "650 nm": 77}, "permittivity_at_633_nm": {"ε1": -18, "ε2": 14}, "interband_ε2": {"0.5 eV": 120, "0.75 eV": 62, "1 eV": 37, "1.25 eV": 28, "1.5 eV": 18, "2 eV": 13, "3 eV": 7.4, "5 eV": 3.1}, "plasmonic_quality_−ε1/ε2_at_633_nm": 1.3, "colour_CIELAB": {"L*": 89, "a*": 0, "b*": 5, "C*": 5}, "sunlight_absorbed_by_an_opaque_piece_percent": 22, "daylight_through_a_10_nm_film_percent": 29, "width_of_hyperbolic_range_eV": 0.0, "absorption_of_a_small_sphere_in_water_um2_per_um3": {"400 to 700 nm": 19, "700 to 1350 nm": 2.7}, "mean_interband_ε2_from_800_to_2500_nm": 46}, "structure": {"cell": {"a": 5.686, "b": 11.095, "c": 4.394}, "sites": [["Mg", "2a", 0, 0, 0], ["Mg", "4g", 0.1032, 0.2639, 0], ["Mg", "4h", 0.1829, 0.6131, 0.5], ["Pd", "4h", 0.1702, 0.8674, 0.5], ["Zn", "2c", 0, 0.5, 0]], "relaxed_in": "r²SCAN", "starting_structure": "a calculated one from the Alexandria database"}, "ground_state": {"method": "r²SCAN", "program": "dft", "energy_above_hull_meV_per_atom": 54, "magnetic_order": "none"}, "notes_on_the_results": {"notes": ["The free electrons' plasma energy is 5.94 eV (5.9 along a, 5.8 along b and 6.1 along c). With the transitions between bands, the lowest plasmon lies at 12.05 eV, where the mean ε₁ rises through zero and ε₂, with the free electrons' part, is 0.85.", "The mean ε₂ of the transitions between bands is already over 1 at 0.3 eV, the lowest energy that is looked at, so no onset is given. A clear window, in which it stays under 1 just above the plasmon, is looked for only where the plasmon lies under 5 eV.", "At 633 nm, depending on the polarisation, it reflects 79% along a, 77% along b and 76% along c, a contrast of 4 points by the unrounded values.", "The absorption of a small sphere of it in water has no strong, clear peak between 0.5 and 5 eV, but rises to 171 μm² per μm³ by 5 eV. The sphere's plasmon needs ε₁ near −3.5 and a small ε₂."]}, "run_times": {"this_property": ["r²SCAN single point with independent-particle optics (16 atoms, 216 k-points, 204 bands, k·p interpolation between the k-points): 5.0 min on 4 vCPUs (Intel Xeon)."]}}